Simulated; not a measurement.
{"formula": "AlSnTaO6", "space_group": "P-31c", "property": "Bader charges", "method": {"name": "r²SCAN, with Bader's analysis of the density", "program": "our DFT code", "known_error": "In our tests on over 100 crystals, our DFT code's and VASP's mean charges of an element differed by 0.01 e in the median, and by about 0.3 e at most, in perchlorates, where our DFT code's match a calculation with all the electrons."}, "notes": ["A Bader charge is not an oxidation state: in a salt it's usually smaller, and in an alloy it also counts how the atoms share the space.", "Our own script averages the atoms' charges, and gives any maximum of the density on a bond between two like atoms of a non-metal or metalloid to those atoms.", "The values leave out spin–orbit coupling.", "The remaining notes are on the crystal's structure and ground state.", "In a wide-gap oxide of Ti, V, Nb, Ta, Mo or W, the gap in r²SCAN is typically 0 to 15% below the measured edge of absorption, by our tests."], "values": {"mean_charges_e": {"Al": 2.6, "Sn": 2.65, "Ta": 3.04, "O": -1.38}, "mean_basin_volumes_Å3": {"Al": 3.2, "Sn": 10.0, "Ta": 8.8, "O": 12.4}}, "structure": {"cell": {"a": 4.996, "c": 8.906}, "sites": [["Al", "2c", "1/3", "2/3", 0.25], ["Sn", "2b", 0, 0, 0], ["Ta", "2d", "2/3", "1/3", 0.25], ["O", "12i", 0.0108, 0.35, 0.1327]], "relaxed_in": "r²SCAN", "starting_structure": "a calculated one from the Alexandria database"}, "ground_state": {"method": "r²SCAN", "program": "our DFT code", "energy_above_hull_meV_per_atom": 72, "magnetic_order": "none"}, "run_times": {"this_property": ["Our DFT code, r²SCAN single point with Bader charges (18 atoms, 320 k-points): 23 s on 4 vCPUs (AMD EPYC)."]}}